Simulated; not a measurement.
{"formula": "Sc3Al5O12", "space_group": "Ia-3d", "property": "band gap", "method": {"name": "HSE06, without phonons or spin–orbit coupling, but for the values that name the coupling", "program": "dft"}, "structure": {"cell": {"a": 11.671}, "sites": [["Sc", "24c", 0.125, 0, 0.25], ["Al", "16a", 0, 0, 0], ["Al", "24d", 0.375, 0, 0.25], ["O", "96h", 0.0273, 0.0547, 0.6508]], "relaxed_in": "r²SCAN", "starting_structure": "a calculated one from the Alexandria database"}, "values": {"band_gap_eV": 5.84, "gap_type": "indirect, but nearly direct", "valence_top_at": "H", "conduction_bottom_at": "Γ", "least_direct_gap_eV": 5.87, "least_direct_gap_at": "Γ", "band_gap_with_spin_orbit_eV": 5.84}, "ground_state": {"method": "r²SCAN", "program": "dft", "energy_above_hull_meV_per_atom": 27, "band_gap_eV": 4.53, "magnetic_order": "none"}, "notes_on_the_results": {"notes": ["Spin–orbit coupling doesn't change the gap in r²SCAN on this structure, and so is taken not to change HSE06's."], "on_the_method": {"known_error": "In our tests on crystals other than halides to which it gave 4 to 6 eV, HSE06 missed 14 measured band gaps by 0.4 eV on average, nearly always too narrow, and 28 edges of absorption by as much, either way."}}, "run_times": {"this_property": ["HSE06 single point with band energies (80 atoms, 2×2×2 k-mesh, bands at 1 k-point): 38 s on 32 vCPUs (AMD EPYC).", "r²SCAN+SOC single point with band energies (80 atoms, 3×3×3 k-mesh, with a search for the band edges over many further k-points): 48 s on 16 vCPUs (AMD EPYC).", "Together these used 33 vCPU-minutes.", "Of these, the runs added for a study of the band edges with spin–orbit coupling (methods run: r²SCAN+SOC) used 13 vCPU-minutes.", "A calculation may also rest on runs that weren't added for it."]}}